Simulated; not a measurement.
{"formula": "Cu2InAlS4", "space_group": "I-42m", "property": "point defect", "of": {"defect": "Al vacancy"}, "method": {"name": "r²SCAN supercell at one k-point, searched from several starting structures in PBEsol, corrected for its size, and set against HSE06's band edges", "program": "VASP 6.6.1, with our DFT code for the band edges and the permittivity, and pydefect 0.10.1 for the correction", "known_error": "This sort of defect wasn't checked systematically, but donors' levels deeper than 0.1 eV were 0.4 eV from measured ones on average, and anion vacancies' 0.6 eV; formation energies were 0.5 eV off for Schottky and Frenkel pairs, nearly all in halides, and a like calculation of neutral oxygen vacancies was 0.8 eV off."}, "notes": ["Charges from +1 to −3 were calculated, in a supercell of 48 atoms whose images lie 10.1 Å apart. There, at one mean-value k-point, away from Γ, VASP relaxed 24 defect structures with PBEsol, and then, with r²SCAN, the best at each charge that the defect held. A relaxation stops, often at its first step in the second functional, once it is predicted to gain under 4 meV more in the first or 8 meV in the second, and that gain is counted. One that runs out of steps may have up to 50 meV left. The size correction (after Kumagai and Oba) uses a static permittivity of 8.7 to 9.8 by axis.", "At a charge of −1 or above, the vacancy's holes can bond the anions around it in many ways. So further starting structures brought those anions together, or moved one towards the empty site. The most promising new structures, if any, were also relaxed in r²SCAN, and count where it finds them clearly lower. A still lower one isn't ruled out.", "The remaining notes are on the crystal's structure and ground state.", "r²SCAN puts Cu's and Ag's filled d levels too high, so such a compound's gap is typically 0.6 to 1.1 eV too narrow, and can close."], "caution": "Some of these results are doubtful; see the notes after them.", "structure": {"cell": {"a": 5.416, "c": 10.739}, "sites": [["Cu", "4d", 0, 0.5, 0.25], ["In", "2a", 0, 0, 0], ["Al", "2b", 0, 0, 0.5], ["S", "8i", 0.2325, 0.2325, 0.3689]], "relaxed_in": "r²SCAN", "starting_structure": "a calculated one from the Alexandria database"}, "values": {"host_band_gap_eV": 1.76, "stable_charges": null, "transition_levels": [{"charges": "0/-1", "above_valence_band_eV": null, "below_conduction_band_eV": null}, {"charges": "-1/-2", "above_valence_band_eV": null, "below_conduction_band_eV": null}], "formation_energy_with_fermi_level_at_valence_band_top_eV": {"0": null, "-1": null, "-2": null, "-3": 5.08}, "formation_energy_with_fermi_level_in_mid_gap_eV": null, "growth_for_these_energies": {"favours_the_defect": "most", "chemical_potentials_from_elements_at_0_K_eV": {"Al": -3.19}, "in_equilibrium_with": ["solid CuAlS₂ from the Materials Project", "solid CuInS₂ from the Materials Project", "solid Cu₂InS₃ from Alexandria", "solid CuIn₅S₈ from the Materials Project"]}, "opposite_growth": {"chemical_potentials_from_elements_at_0_K_eV": {"Al": -1.57}, "in_equilibrium_with": ["elemental Cu", "solid CuAlS₂ from the Materials Project", "solid CuInS₂ from the Materials Project", "solid InS from the Materials Project"], "adds_to_formation_energy_eV": 1.62}, "unpaired_electrons": {"-1": 2, "-2": 1}}, "ground_state": {"method": "r²SCAN", "program": "our DFT code", "energy_above_hull_meV_per_atom": 4, "magnetic_order": "none"}, "notes_on_the_results": {"notes": ["Aligned by the mean electrostatic potential, HSE06's valence-band top lies 0.76 eV below r²SCAN's, and its conduction-band bottom 0.09 eV above r²SCAN's, whose gap is 0.91 eV with the supercell's settings. Unless it is said below, a deep level stays put while those edges move, so its depth changes by that edge's shift.", "The level (0/−1) isn't given: a further hole may well be held like the one before it, but this method can't show how deeply. It isn't known whether the defect can turn positive. It isn't clear whether one of its orbitals shifts with a band edge from r²SCAN to HSE06, which leaves its formation energy unsettled.", "At a charge of −2, with one unpaired electron, its 4 nearest S (at first 2.27 Å away) move by under 0.05 Å on average. At a charge of −1, with two unpaired electrons, its 4 nearest S (at first 2.27 Å away) move by under 0.05 Å on average.", "These energies put the crystal 4 meV per atom above its competing phases of other formulas, which is within the functional's error, so it is taken as level with them, which narrows the chemical potentials' range or fixes them.", "The following capture's numbers are only for information, and aren't settled, since the energy of one of its two charges isn't. At a charge of −2 the defect can capture a hole from the valence-band top, which frees 1.28 eV. The atoms then move, by 0.8 amu^½ Å in mass-weighted distance, and give 0.08 eV to phonons, so the emission peaks at 1.20 eV. Of that relaxation, 0.06 eV is the correction for the cell's size, mostly for the ions' polarisation beyond it. The motion and its forces are only those within the cell. They relax too little within the cell for the phonons' energy to be told from noise, but by a classical estimate the band is 0.15 eV wide at half its height at 300 K. As it came, that energy is 36 meV, for a Huang–Rhys factor of 2.2, which is only for information. The two states' parabolas cross 4.5 eV up, which is the classical barrier to capture without light. Any error in HSE06's gap passes into these energies.", "These further numbers aren't settled. By r²SCAN's own states, at +1, 0, −1, −2 and −3, (0/−1) lies 0.05 eV inside the valence band.", "The closed shell at a charge of −3 didn't come out stable, but may be, since in r²SCAN the size correction and the valence-band top's move to HSE06's come to over two thirds of its level's height.", "These numbers aren't settled, and are only for information. The charges that came out stable are 0, −1 and −2. With the Fermi level at the valence-band top, the formation energy came out at 2.99 eV at a charge of +1, 1.87 eV or less at 0, 2.01 eV at −1 and 3.29 eV at −2. A bound isn't a run's energy, but that of the next charge with a weakly bound carrier added. Counted from the valence-band top, the runs put the level (−1/−2) at 1.28 eV. In mid-gap the formation energy came out at 1.13 eV.", "The size correction reaches 2.5 eV, so the energy at a charge of −3 is less sure. Each charge's spin was chosen at a k-point that splits degenerate levels, and in PBEsol unless another came close there, so a higher one may be the true one."]}, "run_times": {"this_property": ["Our DFT code, r²SCAN single point (8 atoms, 75 k-points): 8 s on 4 vCPUs (AMD EPYC).", "Our DFT code, HSE06 single point with band energies (8 atoms, 5×5×5 k-mesh, bands at 1 k-point): 44 s on 16 vCPUs (AMD EPYC).", "Our DFT code, r²SCAN single point with band energies (8 atoms, 147 k-points, bands at 4 k-points): 9 s on 4 vCPUs (AMD EPYC).", "Our DFT code, r²SCAN DFPT Γ-point phonons, permittivity and Born charges with their ground state (8 atoms, 147 k-points, 9×9×9 k-mesh for the density and further k-points of its own for the field's response): 49 s on 16 vCPUs (AMD EPYC).", "pydefect, finite-size charge corrections, 30 runs: 2 to 4 s each on 4 vCPUs (AMD EPYC), summing to 71 s.", "Its runs, timed or not, include those on the perfect crystal, and any on an element, but not those behind its hull of competing phases."]}}